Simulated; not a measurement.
{"formula": "LaCuNb2O7Cl", "space_group": "P4/mmm", "property": "relaxed structure and formation energy", "method": {"name": "r²SCAN", "program": "dft", "known_error": "On oxides and halides in our tests, it missed measured formation enthalpies by 0.07 eV per atom and volumes by 1% on average. Its competing phases and elements may have used any of our builds. Put on one zero, their energies agreed within 0.13 meV per atom in nine of ten, but about one magnetic run in fifty ended in another state."}, "notes": ["A learned potential took the relaxation's first steps, and DFT finished it. No distortion of lower symmetry was looked for, except any that an order of spins or orbitals brings, so the crystal may be unstable against one.", "The hull is built from a list of measured and predicted phases of these elements, in the same method. Most of those were relaxed by a learned potential and then loosely by DFT, which in a few left the potential's cell as it was.", "In our tests the cohesive energies of 22 transition metals missed by 0.4 eV per atom on average, and a compound carries its elements' errors in proportion.", "A label such as O1 counts that element's sites, in the structure's order.", "A real form can lie above another if it is made at high pressure or temperature. DFT can also misrank two forms, as r²SCAN puts rutile above anatase, and hcp Co above bcc.", "Its gap is called direct or indirect in the zone of the magnetic cell, which is twice as large as the crystal's primitive cell and folds its bands.", "r²SCAN can choose the wrong magnetic order, or give one to a crystal that really has none."], "caution": "Some of these results are doubtful; see the notes after them.", "values": {"formation_energy_eV_per_atom": -2.669, "energy_above_hull_meV_per_atom": 47, "cohesive_energy_eV_per_atom": 6.16, "band_gap_eV": 0.85, "gap_is_direct": false, "least_direct_gap_eV": 0.9, "density_g_per_cm3": 5.07, "volume_Å3_per_atom": 14.63, "magnetic_order": "antiferromagnetic", "kind_of_order_is_decided_in_this_method": true, "net_moment_μB_per_formula_unit": 0.0, "dimensions_of_bonding": 3, "is_polar": false, "nearest_neighbours_Å": {"Nb–O": 1.78, "Cu–O": 1.82, "La–O": 2.66, "Cu–Cl": 2.73}, "neighbours": {"La": "12 O (8 at 2.66 and 4 at 2.73 Å) [LaO₁₂ cuboctahedron]", "Cu": "2 O at 1.82 Å (180° apart) and 4 Cl at 2.73 Å [CuO₂Cl₄ octahedron, uneven bonds]", "Nb": "6 O (1 at 1.78, 4 at 1.98 and 1 at 2.28 Å) [NbO₆ octahedron, uneven bonds, angles 77 to 103°]", "O1": "2 Nb at 2.28 Å (180° apart) and 4 La at 2.73 Å", "O2": "1 Nb at 1.78 Å and 1 Cu at 1.82 Å (Nb–O–Cu 180°)", "O3": "2 Nb at 1.98 Å (154° apart) and 2 La at 2.66 Å", "Cl": "4 Cu at 2.73 Å"}, "shortest_distances_of_other_pairs_Å": {"La–Nb": 3.56, "Cu–Nb": 3.6, "La–La": 3.87, "Cu–Cu": 3.87, "Nb–Nb": 3.87}, "lowest_mixture_of_other_formulas": [{"formula": "LaNb3O9", "space_group": "P2_1/m", "share_of_atoms": 0.542, "formation_energy_eV_per_atom": -3.14, "structure_is_from": "Alexandria"}, {"formula": "LaNbO4", "space_group": "C2/c", "share_of_atoms": 0.25, "formation_energy_eV_per_atom": -3.424, "structure_is_from": "the Materials Project"}, {"formula": "CuCl2", "space_group": "C2/m", "share_of_atoms": 0.125, "formation_energy_eV_per_atom": -0.755, "structure_is_from": "the Materials Project"}, {"formula": "CuO", "space_group": "C2/c", "share_of_atoms": 0.083, "formation_energy_eV_per_atom": -0.771, "structure_is_from": "the Materials Project"}], "energy_above_that_mixture_meV_per_atom": 47}, "structure": {"cell": {"a": 3.866, "c": 11.746}, "sites": [["La", "1a", 0, 0, 0], ["Cu", "1d", 0.5, 0.5, 0.5], ["Nb", "2h", 0.5, 0.5, 0.1937], ["O", "1c", 0.5, 0.5, 0], ["O", "2h", 0.5, 0.5, 0.345], ["O", "4i", 0, 0.5, 0.1561], ["Cl", "1b", 0, 0, 0.5]], "relaxed_in": "r²SCAN", "before_relaxation": {"source": "a calculated one from the Materials Project", "space_group": "P4/mmm", "cell": {"a": 3.922, "c": 11.843}, "sites": [["La", "1a", 0, 0, 0], ["Cu", "1d", 0.5, 0.5, 0.5], ["Nb", "2h", 0.5, 0.5, 0.1933], ["O", "1c", 0.5, 0.5, 0], ["O", "2h", 0.5, 0.5, 0.3456], ["O", "4i", 0, 0.5, 0.156], ["Cl", "1b", 0, 0, 0.5]]}}, "notes_on_the_results": {"notes": ["Through its 12 O, La shares faces with 4 La and 8 Nb, and corners with 4 La. Through its 2 O and 4 Cl, Cu shares edges with 4 Cu, and corners with 4 Cu (Cu–Cl–Cu 180°) and 2 Nb. Through its 6 O, Nb shares faces with 4 La, and corners with 1 Cu and 5 Nb (Nb–O–Nb 154 to 180°).", "The formation energy is relative to double hcp La, fcc Cu, bcc Nb, O₂ molecules and Cl₂ molecules.", "Another structure of this formula, one from the Materials Project in space group Pbam, lies 17 meV per atom below the crystal. That structure has a formation energy of −2.686 eV per atom and 14.8 Å³ per atom, and is listed with 48 atoms in its primitive cell. On its own mesh of k-points, that structure's gap is 1.0 eV in r²SCAN (a full calculation may find another magnetic order, and a gap that differs by about 1 eV).", "The relaxed crystal is itself among the listed phases, one from the Materials Project, and the Materials Project or the COD lists a sample in its space group.", "Without a U, the gap in r²SCAN of a compound with moments on an open d shell can be several times too narrow."]}, "run_times": {"relaxation_and_ground_state": ["r²SCAN single point, 10 runs: from 7 s (12 atoms, 144 k-points, light settings) to 28 s (24 atoms, 72 k-points, spin-polarised, light settings) on 4 vCPUs (AMD EPYC), summing to 3.3 min.", "r²SCAN single point, 5 runs (spin-polarised): from 11 s (24 atoms, 72 k-points, light settings) to 34 s (24 atoms, 400 k-points) on 16 vCPUs (AMD EPYC), summing to 83 s.", "r²SCAN relaxation, 2 runs (spin-polarised, 5 steps): 13 s (12 atoms, 200 k-points) and 55 s (24 atoms, 400 k-points) on 16 vCPUs (AMD EPYC).", "r²SCAN single point with band energies, 3 runs (24 atoms, 400 k-points, spin-polarised): from 41 s (bands at 40 k-points) to 52 s (bands at 84 k-points) on 16 vCPUs (AMD EPYC), summing to 2.2 min.", "Together these used 89 vCPU-minutes."]}}